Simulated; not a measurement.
{"formula": "AgGaGeS4", "space_group": "I-4", "property": "point defect", "of": {"defect": "Fe on Ga's site"}, "method": {"name": "r²SCAN supercell at one k-point, searched from several starting structures in PBEsol, corrected for its size, and set against HSE06's band edges", "program": "VASP 6.6.1, with our DFT code for the band edges and the permittivity, and pydefect 0.10.1 for the correction", "known_error": "Twenty-nine levels of Ti to Cu, nearly all in tetrahedral semiconductors, were 0.2 eV from measured ones on average, but both in gaps of over 3.5 eV were 0.8 too high; formation energies were 0.5 eV off for Schottky and Frenkel pairs, nearly all in halides, and a like calculation of neutral oxygen vacancies was 0.8 eV off."}, "notes": ["Charges from +3 to −3 were calculated, in a supercell of 56 atoms whose images lie 11.5 Å apart. There, at one mean-value k-point, away from Γ, VASP relaxed 35 defect structures with PBEsol, and then, with r²SCAN, the best at each charge that the defect held. A relaxation stops, often at its first step in the second functional, once it is predicted to gain under 4 meV more in the first or 8 meV in the second, and that gain is counted. One that runs out of steps may have up to 50 meV left. The size correction (after Kumagai and Oba) uses a static permittivity of 8.4 to 8.8 by axis.", "Where Fe has a partly filled d or f shell, its levels are less sure, since r²SCAN misplaces such a shell.", "The remaining notes are on the crystal's structure and ground state.", "r²SCAN puts Cu's and Ag's filled d levels too high, so such a compound's gap is typically 0.6 to 1.1 eV too narrow, and can close."], "caution": "Some of these results are doubtful; see the notes after them.", "structure": {"cell": {"a": 5.737, "c": 9.675}, "sites": [["Ag", "2a", 0, 0, 0], ["Ga", "2b", 0, 0, 0.5], ["Ge", "2c", 0, 0.5, 0.25], ["S", "8g", 0.2187, 0.2435, 0.3646]], "relaxed_in": "r²SCAN", "starting_structure": "a calculated one from the Alexandria database"}, "values": {"host_band_gap_eV": 3.07, "stable_charges": [0, -1], "further_charges_may_be_stable": true, "transition_levels": [{"charges": "0/-1", "above_valence_band_eV": 1.72, "below_conduction_band_eV": 1.35}], "formation_energy_with_fermi_level_at_valence_band_top_eV": {"+3": 0.82, "+2": 0.46, "+1": 0.45, "0": 0.3, "-1": 2.03}, "formation_energy_with_fermi_level_in_mid_gap_eV": 0.3, "growth_for_these_energies": {"favours_the_defect": "most", "chemical_potentials_from_elements_at_0_K_eV": {"Fe": -1.29, "Ga": -2.06}, "in_equilibrium_with": ["solid GeS₂ from the Materials Project", "solid AgFeS₂ from the Materials Project"]}, "unpaired_electrons": {"0": 5, "-1": 4}, "capture_of_a_carrier": {"charge_before": -1, "captures": "hole", "zero_phonon_line_eV": 1.72, "relaxation_energy_eV": 0.16, "mean_phonon_energy_meV": null, "huang_rhys_factor": null, "classical_barrier_to_nonradiative_capture_eV": null, "emission_peak_if_radiative_eV": 1.56, "emission_width_at_300_K_eV": 0.21}}, "ground_state": {"method": "r²SCAN", "program": "our DFT code", "energy_above_hull_meV_per_atom": 0, "magnetic_order": "none"}, "notes_on_the_results": {"notes": ["Aligned by the mean electrostatic potential, HSE06's valence-band top lies 0.52 eV below r²SCAN's, and its conduction-band bottom 0.22 eV above r²SCAN's, whose gap is 2.33 eV with the supercell's settings. Unless it is said below, a deep level stays put while those edges move, so its depth changes by that edge's shift.", "No positive state was found to be stable in the gap (though the crossing (+1/0) lies only 0.14 eV inside the valence band).", "At a charge of −1, with four unpaired electrons and 91% of the atoms' spin on one Fe, it has 4 S at 2.27 Å, where Ga had 4 S at 2.29 Å. At a charge of 0, with five unpaired electrons and 82% of the atoms' spin on one Fe, it has 4 S at 2.26 Å, where Ga had 4 S at 2.29 Å. At a charge of −3, with four unpaired electrons and 91% of the atoms' spin on one Fe, it has 4 S at 2.28 Å, where Ga had 4 S at 2.29 Å.", "At a charge of −1 the defect can capture a hole from the valence-band top, which frees 1.72 eV. The atoms then move, by 1.3 amu^½ Å in mass-weighted distance, and give 0.16 eV to phonons, so the emission peaks at 1.56 eV. Of that relaxation, 0.10 eV is the correction for the cell's size, mostly for the ions' polarisation beyond it. The motion and its forces are only those within the cell. They relax too little within the cell for the phonons' energy to be told from noise, but by a classical estimate the band is 0.21 eV wide at half its height at 300 K. As it came, that energy is 42 meV, for a Huang–Rhys factor of 3.8, which is only for information. The two states' parabolas cross 3.8 eV up, which is the classical barrier to capture without light. Any error in HSE06's gap passes into these energies. This isn't the light of a transition within Fe's own d or f shells, which wasn't calculated. With so little relaxation the barrier can't be told from noise either. In our tests in GaN, this method's emission peaks were 0.15 to 0.9 eV too low.", "At a charge of −3, but for the move of the conduction-band bottom to HSE06's, electrons are bound hardly more deeply than in the perfect crystal, if at all, and may lie on the host. So that charge isn't counted. Whether a charge more negative than −1 is stable isn't known, since that turns on an energy that this method can't give.", "These numbers aren't settled, and are only for information. With the Fermi level at the valence-band top, the formation energy came out at 5.14 eV at a charge of −2 and 7.75 eV at −3. Counted from the valence-band top, the runs put the level (−1/−3) at 2.86 eV.", "With the Fermi level less than 1.04 eV below the conduction-band bottom its energy is below zero, so it would form until it had pushed the Fermi level back.", "At a charge of +1, where it isn't stable, the last carriers may be the band's own, which only so small a cell holds near the defect. Only the nearest neighbours are listed, so longer bonds may be left out. HSE06 often makes so wide a gap too narrow, by a few tenths of an eV or, in the widest, by over 2 eV, so levels may lie further from one edge or both than is given, and one just inside the true gap may be missed. The edges' error also passes into the formation energies of charged states, and of those with a shallow or localised carrier.", "The remaining notes are on the crystal's structure and ground state.", "Learned potentials relaxed some other structures of this formula and put them higher, and DFT didn't calculate them, so one may still be lower."]}, "run_times": {"this_property": ["Our DFT code, r²SCAN single point (7 atoms, 4×4×4 k-mesh): 5 s on 4 vCPUs (AMD EPYC).", "Our DFT code, HSE06 single point with band energies (7 atoms, 4×4×4 k-mesh, bands at 3 k-points): 47 s on 16 vCPUs (AMD EPYC).", "Our DFT code, r²SCAN single point with band energies (7 atoms, 5×5×5 k-mesh, bands at 4 k-points): 8 s on 4 vCPUs (AMD EPYC).", "Our DFT code, r²SCAN DFPT Γ-point phonons, permittivity and Born charges with their ground state (7 atoms, 5×5×5 k-mesh, further k-points of its own for the field's response): 24 s on 16 vCPUs (AMD EPYC).", "pydefect, finite-size charge corrections, 41 runs: 2 to 4 s each on 4 vCPUs, summing to 89 s.", "Its runs, timed or not, include those on the perfect crystal, and any on an element, but not those behind its hull of competing phases."]}}